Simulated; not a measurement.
{"film": "amorphous In–Zn oxide (In:Zn = 5:1)", "defect": "one added H", "series": "Added H atoms in amorphous In–Zn oxide (In:Zn = 5:1), from site to site", "method": "Plane-wave PAW DFT in our DFT code, at the one k-point (¼, ¼, ¼) and at the film's own fixed lattice. r²SCAN found the structures, with the middle of a smooth cutoff at 330 eV in the searches and then at 540 eV. HSE06, DD-PBE0 and HISS are single points at those structures, at 510 eV. DD-PBE0 has 1/ε∞ = 0.244 of exact exchange, by the film's calculated ε∞, and HISS is a double range-separated hybrid. An even number of electrons was relaxed without spin, and then tested for a lower magnetic state in r²SCAN, but in the hybrids only at saddles with a narrow gap. \"HSE06, relaxed\" is no single point, but has each structure converged again in HSE06. At each charge DFT relaxed starting structures about the site, and for a full shell that stayed there a learned potential proposed more. The lowest form at the site was taken, which needn't be the lowest in the cell. Where hops were searched, it then settled, step by step, into any lower minimum that it reaches with its electrons kept, either over less than 0.2 eV or, if that minimum is no hop away, by a way no higher than its lowest hop. Values are for the settled form unless they say otherwise. H was searched throughout one sphere, of radius 3.5 Å about an O, so its forms lie at different places. At +1 it's a hydroxyl. At −1 it was searched as H⁻ on metal, and separately as a hydroxyl beside two electrons that metals trap within 4.2 Å of the H, and a level takes the lower of those in each method unless it says otherwise. That second search mostly began by drawing two metals together as the O between them made way. It had no learned potential, hops or settling, so how fast its form arises is unknown, and charge 0 wasn't started from it. A formation energy has the Fermi level at the conduction edge, counts O from ½O₂ and H from ½H₂ at rest, and has Kumagai and Oba's correction for a charge's images. A level (q/q′) is the Fermi level at which those charges tie. Levels are counted from the same method's conduction edge in the perfect cell, with its atoms at rest, so a negative one is in the gap and a positive one in the band. That edge is at Γ, from a 2×2×2 mesh. Electrons that spread over more than a quarter of the atoms are the band's, and give no value. Atoms' shares and charges, lengths and harmonic wavenumbers are r²SCAN's. A free energy adds the ideal gas and three modes for each atom that comes or goes, and no other change in the film's vibrations or edges. To see whether the glass itself had relaxed, each full shell's form was undone, with any missing O put back in the best of up to 25 holes. A form one hop away wasn't, and may include such a gain. It's the end of one of the lowest few hops, and others may end lower. In, Ga and Zn count as bonded to O within 2.65, 2.35 and 2.5 Å, and to H within 2.45, 2.2 and 2.25. A bond to O is broken or made if it passes that by 0.15 Å on both sides. Coordinates are in Å from the O, the vacant site, the H or the middle of two H.", "film's_making": "The film is modelled by 7 cubic, periodic and stoichiometric cells of 174 atoms, with no surface and no hydrogen of their own. A learned potential cooled each from a melt, at 30 K/ps from 1,900 to 700 K, at no pressure. Most compositions were cooled more slowly, but those like this one then tend to crystallise. 1 more of this film's cells was dropped for beginning to crystallise. r²SCAN relaxed the cells to zero pressure, though a cube keeps a shear stress of about 1 GPa, and aged them: it put a vacancy (neutral, and +2) or a proton at each O, or a hydride beside each metal atom, relaxed, undid that and relaxed again, and kept any form that was over 0.04 eV lower with no O–O or metal–metal bond. A wider search can still find lower ones. A sputtered or ALD film isn't made so, and its structure may differ.", "known_errors": "At 34 sites r²SCAN's search was repeated with twice the effort and another seed. Of their 60 forms, 49 kept their energy within 0.05 eV. Seven came out lower, by up to 0.4 eV (about 30% of r²SCAN's gap), and four higher, by up to 0.75. Forms in five compositions were relaxed again in cells eight times as large, in r²SCAN at the lower cutoff and with no new search. Some bare vacancies then gave their electrons to the band, and fell by 0.4 to 1.5 eV (30% of r²SCAN's gap or more), so the small cell can hold forms that a film wouldn't. They were all three neutral ones whose filled level lay within 0.3 eV of the conduction edge, three of 13 from there to 0.7, and seven of nine at +1 within 0.6, but none of 13 deeper forms. With electrons kept at the defect, 39 levels moved by 0.05 eV (root mean square; 4% of that gap), and 81 formation energies by 0.06, but 20 others, in which more than five atoms move over 0.5 Å, by 0.18 (15%). At the same structures, 16 r²SCAN levels differed in VASP by 0.04 eV, and 40 formation energies by 0.07 (root mean squares; 3 and 5% of the gap). From each method's conduction edge, 29 levels lay on average 0.57 eV higher in r²SCAN than in the RPA with G₀W₀'s edge, and 0.40 higher in HSE06 (19 and 14% of G₀W₀'s gap). DD-PBE0's and HISS's differed from the RPA's by 2 and 5% of it (root mean squares), though their gaps are 17% wider. Those tests were made before the hydroxyl was searched at −1. With about twice the starts its energy stayed within 0.05 eV at 17 of 24 sites, fell at six, by up to 0.3 eV (about 25% of r²SCAN's gap), and rose at one, by 0.4. A site then also starts from the whole cell's other minima, which lowered about one in eight, by a median of 0.3 eV and up to 1.2. Others may be missed by as much. In cells eight times as large, 20 forms with two electrons trapped beside one H were relaxed again too. Five of the nine whose filled level lay over r²SCAN's conduction edge or within 0.3 eV of it gave them to the band, but none of 11 deeper ones. With their electrons kept, their levels moved by 0.05 eV (root mean square; 3% of r²SCAN's gap). With the hydroxyl, 13 r²SCAN levels differed in VASP by 0.02 eV (2% of the gap), and 11 lay on average 0.57 eV over the RPA's, HSE06's 0.36 over, DD-PBE0's 0.04 under and HISS's 0.06 over (19, 12, 1 and 2% of G₀W₀'s gap). The correction for images puts its whole charge at the H, which by a model of two point charges lowers its level by about 0.02 eV.", "lab_check": "We found no measured thermodynamic level or formation energy of this defect in an amorphous film, so those and their trends with composition are unchecked. r²SCAN and HSE06 make H a shallow donor in crystalline ZnO, In₂O₃ and β-Ga₂O₃, as H or muonium is observed to be, while DD-PBE0 and HISS put its (+1/−1) level 0.3 eV under β-Ga₂O₃'s conduction edge. In dense amorphous InGaZnO₄ each method makes the lowest H⁺ stabler than the lowest H⁻ up to the conduction edge, in all eight cells, and in HSE06 no neutral atom was stable at any of 58 sites, as measured carriers and muons imply. A hydroxyl beside two trapped electrons, which was searched after that check, is stabler than the cell's lowest H⁺ at the edge in one of them in DD-PBE0 and HISS, and in none in r²SCAN or HSE06. With no bar set, H⁻'s filled level there (at the 50 or so sites where it stood out from the valence band) was on average 27% shallower in HSE06 than a measured state that grows with H but may be OH's, and 3 to 6% deeper in HISS and DD-PBE0. Five of hydrogen's harmonic wavenumbers in crystalline ZnO and In₂O₃ were 5.3% from measured ones in r²SCAN (root mean square, with the stretches' anharmonicity taken out), which just misses our bar of 5%. HSE06's gap of amorphous InGaZnO₄ is 21% under measured ones, and DD-PBE0's and HISS's are 8 to 9% over.", "cell": {"atoms": "In60 Zn12 O102", "side_Å": 13.24, "film's_density_g/cm³": 6.63}, "site": "cell 6, site 101, an O that was chosen at random, apart from its cell's others", "cell's_gap_eV": {"r²SCAN": 1.03, "HSE06": 2.03, "DD-PBE0": 2.66, "HISS": 2.93, "HSE06, relaxed": 2.12}, "calculated_static_permittivity_in_the_correction": 15.4, "charges": [{"charge": "+1", "starting_structures": "55, of which 6 went to another place or bonding", "hydrogen_is": "a hydroxyl", "hydrogen": [{"nearest_O_Å": 0.987, "next_O_Å": 1.87, "between_those_O_Å": 2.85, "nearest_O's_metals": "In at 2.17 Å (6 O), In at 2.25 Å (6 O), In at 2.25 Å (5 O)", "Bader_charge_e": 0.61}], "from_the_chosen_site_Å": 2.83, "film's_change": {"furthest_move": "O by 0.47 Å", "bonds_broken": "2 In–O", "bonds_made": "2 In–O"}, "atoms_within_3.5_Å_xyz": "H 0.00 0.00 0.00; O 0.68 -0.37 0.61; O -1.33 0.91 -0.95; O -1.16 1.07 2.08; In 0.93 1.33 2.06; In -0.48 -1.62 2.08; In 2.18 -1.52 -0.46; O -1.94 -1.79 0.59; O 1.19 -0.94 -2.24; In 0.04 0.78 -2.69; In -2.38 -0.85 -1.30; In -2.04 2.26 0.56; O 1.00 2.35 -1.78; O 0.94 -0.49 3.32", "H's_wavenumbers_cm⁻¹": [3296, 1039, 951], "formation_energy_eV": {"r²SCAN": -1.52, "HSE06": -1.43, "DD-PBE0": -1.15, "HISS": -1.15, "HSE06, relaxed": -1.38}, "of_which_the_images'_correction_in_r²SCAN_eV": 0.07, "to_add_for_a_free_energy_eV": {"for its H, against 0.05 bar of H₂": {"100 °C": 0.45}}}, {"charge": "0", "searched_without": "any start from the hydroxyl beside trapped electrons, which with one electron may be a form too, and the lowest", "starting_structures": "2, of which 2 gave electrons to the conduction band", "no_form": "r²SCAN found none here, and the hybrids weren't tried."}, {"charge": "−1", "searched_as": "H⁻ on metal", "starting_structures": "45, of which 4 went to another place or bonding and 21 gave electrons to the conduction band", "hydrogen_is": "H on metal", "hydrogen": [{"nearest_O_Å": 2.369, "its_metals": "In at 1.87 Å (5 O), In at 1.94 Å (5 O), In at 2.33 Å (5 O)", "Bader_charge_e": -0.43}], "from_the_chosen_site_Å": 1.84, "film's_change": {"furthest_move": "O by 0.54 Å", "move_over_0.5_Å": "1 O", "bonds_made": "1 In–O and 1 Zn–O"}, "atoms_within_3.5_Å_xyz": "H 0.00 0.00 0.00; In 0.54 1.56 -0.86; In -1.89 0.13 0.38; In 0.89 -1.86 -1.08; O 2.24 -0.02 -0.78; O -1.35 -1.78 -0.90; O 1.13 0.31 2.29; O -1.31 2.21 0.48; O -1.81 0.74 -1.91; O -1.69 -0.95 2.23; In 2.64 -0.65 1.29; O 1.69 -2.48 0.72; O 1.08 1.48 -2.88; O 1.43 3.18 -0.01", "H's_wavenumbers_cm⁻¹": [1387, 1140, 678], "highest_filled_Kohn–Sham_level_with_over_8%_on_H,_where_near_or_over_the_valence_edge_eV": {"r²SCAN": -0.63, "HSE06": -1.42, "DD-PBE0": -2.04, "HISS": -2.17, "HSE06, relaxed": -1.52}, "formation_energy_eV": {"r²SCAN": 1.78, "HSE06": 1.67, "DD-PBE0": 1.38, "HISS": 1.3, "HSE06, relaxed": 1.62}, "of_which_the_images'_correction_in_r²SCAN_eV": 0.08, "to_add_for_a_free_energy_eV": {"for its H, against 0.05 bar of H₂": {"100 °C": 0.31, "250 °C": 0.44}}}, {"charge": "−1", "searched_as": "a hydroxyl beside two trapped electrons", "starting_structures": "88, of which 76 gave electrons to the conduction band, 3 trapped their charge elsewhere in the film and 1 went to another place or bonding", "hydrogen_is": "a hydroxyl", "hydrogen": [{"nearest_O_Å": 0.984, "next_O_Å": 1.82, "between_those_O_Å": 2.75, "nearest_O's_metals": "In at 2.19 Å (5 O), In at 2.22 Å (6 O), In at 2.44 Å (6 O)", "Bader_charge_e": 0.59}], "trapped_electrons": {"of_the_highest_filled_level": "In with 3 O has 25% (and gains 0.78 e), Zn with 3 O has 14% (and gains 0.29 e)", "closest_of_those_metals": "In–Zn at 2.65 Å, against 3.27 in the perfect film"}, "from_the_chosen_site_Å": 2.12, "film's_change": {"furthest_move": "O by 1.77 Å", "move_over_0.5_Å": "2 O and 1 In", "bonds_broken": "2 In–O and 1 Zn–O", "bonds_made": "4 In–O and 1 Zn–O"}, "atoms_within_3.5_Å_xyz": "H 0.00 0.00 0.00; O -0.37 -0.01 -0.91; O 0.86 0.74 1.43; In -2.34 0.80 -0.41; O -2.02 -0.22 1.51; In 0.36 1.95 -1.63; In 2.54 -0.15 0.59; O 2.13 0.52 -1.50; O 1.73 -2.04 -0.04; In 1.28 -1.44 -1.99; In -0.40 -0.30 2.86; O -1.46 2.70 -0.31", "H's_wavenumbers_cm⁻¹": [3384, 1109, 838], "trapped_electrons'_Kohn–Sham_level_eV": {"r²SCAN": -0.09, "HSE06": -0.58, "DD-PBE0": -1.18, "HISS": -1.05, "HSE06, relaxed": -0.7}, "formation_energy_eV": {"r²SCAN": 0.97, "HSE06": 0.86, "DD-PBE0": 0.58, "HISS": 0.59, "HSE06, relaxed": 0.81}, "of_which_the_images'_correction_in_r²SCAN_eV": 0.06, "to_add_for_a_free_energy_eV": {"for its H, against 0.05 bar of H₂": {"100 °C": 0.45}}, "relaxed_at_+1,_in_r²SCAN_at_the_lower_cutoff": {"over_the_form_given_at_+1_eV": 0.79, "film's_furthest_atom_from_its_first_place_Å": 0.87}}], "level_(+1/−1)_from_the_conduction_edge_eV": {"r²SCAN": 1.24, "HSE06": 1.14, "DD-PBE0": 0.86, "HISS": 0.87, "HSE06, relaxed": 1.1}, "that_level_with_each_form_at_−1_eV": {"searched as H⁻ on metal": {"r²SCAN": 1.65, "HSE06": 1.55, "DD-PBE0": 1.27, "HISS": 1.22, "HSE06, relaxed": 1.5}, "searched as a hydroxyl beside two trapped electrons": {"r²SCAN": 1.24, "HSE06": 1.14, "DD-PBE0": 0.86, "HISS": 0.87, "HSE06, relaxed": 1.1}}, "stable_charge_at_the_conduction_edge,_before_any_hop": {"r²SCAN": "+1", "HSE06": "+1", "DD-PBE0": "+1", "HISS": "+1", "HSE06, relaxed": "+1"}, "those_methods_agree_on_it": true, "notes": ["In the second form at −1, in r²SCAN, the highest filled level lies over the conduction edge or within 0.3 eV of it, so in a larger cell the band may take its electrons."], "note_on_the_runs": "A run of rough relaxations has up to four, with the time of all and the steps of the longest.", "run_times": ["rough r²SCAN relaxations of a search, in our DFT code, 29 runs (174 to 175 atoms): 41 to 503 s each on 8 vCPUs (AMD EPYC, Intel Xeon).", "relaxations with a learned potential, and not DFT, 2 runs (175 atoms): 3 to 7 s each on one shared H100.", "rough r²SCAN relaxations of a search, in our DFT code, 28 runs (174 to 175 atoms): 111 to 3,832 s each on 4 vCPUs (AMD EPYC, Intel Xeon).", "r²SCAN relaxation and single point, in our DFT code, 4 runs (174 to 175 atoms): 202 to 300 s each on 8 vCPUs (AMD EPYC, Intel Xeon).", "single points in HSE06, DD-PBE0, HISS, with the search for lower states, in our DFT code, 4 runs (174 to 175 atoms): 41 to 69 s each on one H100.", "HSE06 relaxation and single point, in our DFT code, 4 runs (174 to 175 atoms): 23 to 39 s each on one H100.", "r²SCAN force constants by finite differences, in our DFT code, 3 runs (175 atoms): 306 to 1,673 s each on 8 vCPUs (Intel Xeon).", "the molecule H₂ in each method, in our DFT code (2 atoms): 63 s on one H200.", "single points in r²SCAN, HSE06, DD-PBE0, HISS, with the search for lower states, in our DFT code (174 atoms): 137 s on one H100.", "single points in HSE06, with the search for lower states, in our DFT code (174 atoms): 40 s on one H100."]}